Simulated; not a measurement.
{"formula": "Hf2ZrPt4Sb4", "space_group": "I-42m", "property": "electric field gradients and quadrupole couplings", "method": {"name": "r²SCAN", "program": "dft", "known_error": "In our tests on 74 crystals, 83 quadrupole couplings of various elements lay typically 10% from the measured ones, and within 25% four times in five, though small ones can be far off."}, "notes": ["The gradients are for atoms at rest. Vzz is the tensor's principal value of largest size. A coupling is the size of eQVzz/h, for the isotope's tabulated quadrupole moment Q (Stone, IAEA, INDC(NDS)-0833, 2021). A site's number counts its element's sites in the structure's order.", "Spin–orbit coupling is left out, which can move the gradients at and beside Hf, Pt and Sb. In our tests it moved some heavy elements' by next to nothing, and Bi's in Bi₂Se₃ by over half.", "The remaining notes are on the crystal's structure and ground state.", "The gap in r²SCAN is typically 20 to 30% too narrow, by our tests.", "With spin–orbit coupling a gap in r²SCAN is usually too narrow, so it needn't be nearer the real one than the gap without."], "values": {"sites": {"Hf": {"Vzz_1e21_V_per_m2": 1.14, "asymmetry": 0.0, "isotope": "177Hf", "quadrupole_coupling_size_MHz": 92.7, "highest_NQR_line_MHz": 19.9}, "Zr": {"Vzz_1e21_V_per_m2": -2.51, "asymmetry": 0.0, "isotope": "91Zr", "quadrupole_coupling_size_MHz": 10.7, "highest_NQR_line_MHz": 3.21}, "Pt": {"Vzz_1e21_V_per_m2": null}, "Sb1": {"Vzz_1e21_V_per_m2": 3.9, "asymmetry": 0.35, "Vzz_axis": "at right angles to c", "isotope": "121Sb", "quadrupole_coupling_size_MHz": 51.3, "highest_NQR_line_MHz": 15.0}, "Sb2": {"Vzz_1e21_V_per_m2": -10.0, "asymmetry": 0.52, "Vzz_axis": "at right angles to c", "isotope": "121Sb", "quadrupole_coupling_size_MHz": 131, "highest_NQR_line_MHz": 37.6}}}, "structure": {"cell": {"a": 6.371, "c": 12.482}, "sites": [["Hf", "4d", 0, 0.5, 0.25], ["Zr", "2a", 0, 0, 0], ["Pt", "8i", 0.2358, 0.2358, 0.1321], ["Sb", "4c", 0, 0.5, 0], ["Sb", "4e", 0, 0, 0.2662]], "relaxed_in": "r²SCAN", "starting_structure": "a calculated one from the Open Quantum Materials Database"}, "ground_state": {"method": "r²SCAN", "program": "dft", "energy_above_hull_meV_per_atom": 0, "magnetic_order": "none"}, "notes_on_the_results": {"notes": ["In 10²¹ V/m², Vzz comes out as −2.08 (asymmetry 0.61) at Pt. That isn't given as a value, since it's what is left of large parts that cancel, on which our codes have disagreed.", "By Löwdin's projections, Sb1's p orbital along the axis of Vzz holds 1.23 electrons, and the two across it 1.25 each on average; Sb2's p orbital along the axis of Vzz holds 1.26 electrons, and the two across it 1.16 each on average. These counts move charge from anions to cations, so they compare only between sites with like neighbours, and to about 0.03 electron. In our tests an imbalance of under 0.2 electron followed the gradient poorly."]}, "run_times": {"this_property": ["r²SCAN single point with electric field gradients (11 atoms, 147 k-points): 23 s on 4 vCPUs (AMD EPYC).", "r²SCAN single point (11 atoms, 147 k-points): 31 s on 4 vCPUs (AMD EPYC).", "Together these used 3.6 vCPU-minutes."]}}